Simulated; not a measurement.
{"formula": "Ca4Mg[B4O6(OH)6](CO3)2", "space_group": "C2/m", "property": "spin–orbit splittings at the band edges", "method": {"name": "r²SCAN with spin–orbit coupling", "program": "dft", "known_error": "In our tests on 11 semiconductors with no atom heavier than tellurium, r²SCAN's split-off energies were typically 5% under the measured ones (in Carrier and Wei, arXiv:cond-mat/0403409), while its gaps are usually too narrow, and its spin splittings have had only one test against measurement (Sakano et al., arXiv:1205.3005)."}, "notes": ["The bands, and so the gap, were made self-consistent with spin–orbit coupling, with no atom moved.", "The crystal has an inversion, which with time reversal keeps every level twofold, so no band's spins are split.", "Coordinates of k are in the reciprocal axes of the conventional cell.", "The remaining notes are on the crystal's structure and ground state.", "The gap in r²SCAN+rVV10 is typically 20 to 30% too narrow, by our tests."], "structure": {"cell": {"a": 17.284, "b": 8.53, "c": 4.447, "beta": 101.36}, "sites": [["Ca", "8j", 0.1569, 0.2332, 0.1441], ["Mg", "2a", 0, 0, 0], ["H", "4i", 0.2181, 0, 0.6792], ["H", "8j", 0.0073, 0.3967, 0.2107], ["B", "4h", 0, 0.2288, 0.5], ["B", "4i", 0.099, 0, 0.614], ["C", "4i", 0.3102, 0, 0.2543], ["O", "4i", 0.1025, 0, 0.3029], ["O", "4i", 0.1804, 0, 0.8138], ["O", "4i", 0.3533, 0, 0.0501], ["O", "8j", 0.0455, 0.3271, 0.3255], ["O", "8j", 0.0569, 0.138, 0.7189], ["O", "8j", 0.2128, 0.3679, 0.6494]], "relaxed_in": "r²SCAN+rVV10", "starting_structure": "a calculated one from the Materials Project"}, "values": {"r²SCAN_gap_without_the_coupling_eV": 5.48, "r²SCAN_gap_with_the_coupling_eV": 5.48, "valence_top_at": "zone-boundary point k = (1, 0, −0.5)", "conduction_bottom_at": "Γ", "valence_spin_splitting_meV": 0, "valence_spin_splitting_coefficient_α_eV_Å": 0, "conduction_spin_splitting_meV": 0, "conduction_spin_splitting_coefficient_α_eV_Å": 0}, "ground_state": {"method": "r²SCAN+rVV10", "program": "dft", "energy_above_hull_meV_per_atom": 32, "magnetic_order": "none"}, "notes_on_the_results": {"notes": ["Without the coupling, neither edge is a threefold level that lies clear of the other bands, so no split-off energy is given."]}, "run_times": {"this_property": ["r²SCAN single point (35 atoms, 32 k-points): 14 s on 4 vCPUs (AMD EPYC).", "r²SCAN single point (35 atoms, 135 k-points): 11 s on 16 vCPUs (AMD EPYC).", "r²SCAN single point with band energies, 3 runs (35 atoms, 32 k-points): from 7 s (bands at 10 k-points) to 13 s (bands at 79 k-points) on 16 vCPUs (AMD EPYC), summing to 28 s.", "r²SCAN+SOC single point with band energies (35 atoms, 32 k-points, with a search for the band edges over many further k-points): 22 s on 16 vCPUs (AMD EPYC).", "Together these used 17 vCPU-minutes."]}}